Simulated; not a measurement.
{"formula": "Zr4Pt2O", "space_group": "Fd-3m", "property": "electric field gradients and quadrupole couplings", "method": {"name": "r²SCAN", "program": "dft", "known_error": "In our tests on 74 crystals, 83 quadrupole couplings of various elements lay typically 10% from the measured ones, and within 25% four times in five, though small ones can be far off."}, "notes": ["The gradients are for atoms at rest. Vzz is the tensor's principal value of largest size. A coupling is the size of eQVzz/h, for the isotope's tabulated quadrupole moment Q (Stone, IAEA, INDC(NDS)-0833, 2021). A site's number counts its element's sites in the structure's order.", "Spin–orbit coupling is left out, which can move the gradients at and beside Pt. In our tests it moved some heavy elements' by next to nothing, and Bi's in Bi₂Se₃ by over half."], "caution": "Some of these results are doubtful; see the notes after them.", "values": {"sites": {"Zr1": {"Vzz_1e21_V_per_m2": -1.42, "asymmetry": 0.0, "isotope": "91Zr", "quadrupole_coupling_size_MHz": 6.06, "highest_NQR_line_MHz": 1.82}, "Zr2": {"Vzz_1e21_V_per_m2": -9.08, "asymmetry": 0.05, "isotope": "91Zr", "quadrupole_coupling_size_MHz": 38.6, "highest_NQR_line_MHz": 11.6}, "Pt": {"Vzz_1e21_V_per_m2": null}, "O": {"Vzz_1e21_V_per_m2": 0.3, "asymmetry": 0.0, "Vzz_axis": "along ⟨111⟩", "isotope": "17O", "quadrupole_coupling_size_MHz": 0.188, "highest_NQR_line_MHz": 0.056}}}, "structure": {"origin_choice": 2, "cell": {"a": 12.53}, "sites": [["Zr", "16c", 0, 0, 0], ["Zr", "48f", 0.4393, 0.125, 0.125], ["Pt", "32e", 0.221, 0.221, 0.221], ["O", "16d", 0.5, 0.5, 0.5]], "relaxed_in": "r²SCAN", "starting_structure": "a guess, made by putting other elements into another crystal's structure, and relaxing or resizing it with learned potentials"}, "ground_state": {"method": "r²SCAN", "program": "dft", "energy_above_hull_meV_per_atom": 12, "magnetic_order": "none"}, "notes_on_the_results": {"notes": ["In 10²¹ V/m², Vzz comes out as +29.2 (asymmetry 0.00) at Pt. That isn't given as a value, since it's what is left of large parts that cancel, on which our codes have disagreed.", "Among the atoms of O, Vzz lies along 4 different directions.", "By Löwdin's projections, O's p orbital along the axis of Vzz holds 1.65 electrons, and the two across it 1.65 each on average. These counts move charge from anions to cations, so they compare only between sites with like neighbours, and to about 0.03 electron. In our tests an imbalance of under 0.2 electron followed the gradient poorly.", "At Zr1 and Zr2, a coarser mesh of k-points may change the gradient by up to a quarter, or by 0.04 × 10²¹ V/m² where it is small."]}, "run_times": {"this_property": ["r²SCAN single point with electric field gradients (28 atoms, 6×6×6 k-mesh): 18 s on 16 vCPUs (Intel Xeon).", "r²SCAN single point with electric field gradients (28 atoms, 5×5×5 k-mesh): 39 s on 4 vCPUs (Intel Xeon).", "r²SCAN single point (28 atoms, 6×6×6 k-mesh): 18 s on 16 vCPUs (Intel Xeon).", "Together these used 12 vCPU-minutes."]}}